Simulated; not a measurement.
{"formula": "Ag3Au4Zn2", "space_group": "C2/m", "property": "electric field gradients and quadrupole couplings", "method": {"name": "r²SCAN", "program": "dft", "known_error": "These runs use's own PAW data, which differ from the ground state's."}, "notes": ["The gradients are for atoms at rest. Vzz is the tensor's principal value of largest size. A coupling is the size of eQVzz/h, for the isotope's tabulated quadrupole moment Q (Stone, IAEA, INDC(NDS)-0833, 2021). A site's number counts its element's sites in the structure's order.", "Spin–orbit coupling is left out, which can move the gradients at and beside Au. In our tests it moved some heavy elements' by next to nothing, and Bi's in Bi₂Se₃ by over half."], "caution": "Some of these results are doubtful; see the notes after them.", "values": {"sites": {"Ag1": {"Vzz_1e21_V_per_m2": -4.32, "asymmetry": 0.99}, "Ag2": {"Vzz_1e21_V_per_m2": -1.09, "asymmetry": 0.19}, "Au1": {"Vzz_1e21_V_per_m2": -6.14, "asymmetry": 0.78, "Vzz_axis": "at 86° to its shortest bond (to Zn)", "isotope": "197Au", "quadrupole_coupling_size_MHz": 81.2, "highest_NQR_line_MHz": 44.6}, "Au2": {"Vzz_1e21_V_per_m2": 8.41, "asymmetry": 0.37, "Vzz_axis": "at 46° to its shortest bond (to Zn)", "isotope": "197Au", "quadrupole_coupling_size_MHz": 111, "highest_NQR_line_MHz": 56.8}, "Zn": {"Vzz_1e21_V_per_m2": 2.7, "asymmetry": 0.04, "isotope": "67Zn", "quadrupole_coupling_size_MHz": 7.98, "highest_NQR_line_MHz": 2.39}}}, "structure": {"cell": {"a": 9.051, "b": 3.923, "c": 8.756, "beta": 105.19}, "sites": [["Ag", "2a", 0, 0, 0], ["Ag", "4i", 0.3366, 0, 0.4474], ["Au", "4i", 0.008, 0, 0.3242], ["Au", "4i", 0.3252, 0, 0.1145], ["Zn", "4i", 0.3289, 0, 0.7756]], "relaxed_in": "r²SCAN", "starting_structure": "a calculated one from the Alexandria database"}, "ground_state": {"method": "r²SCAN", "program": "dft", "energy_above_hull_meV_per_atom": 29, "magnetic_order": "none"}, "notes_on_the_results": {"notes": ["By Löwdin's projections in the DFT code, Au1's d orbitals hold 9.79 electrons, and dxy + dx²−y² − (dxz + dyz)/2 − dz² is 0.00, with z along the axis of Vzz; Au2's d orbitals hold 9.79 electrons, and dxy + dx²−y² − (dxz + dyz)/2 − dz² is −0.01, with z along the axis of Vzz. These counts move charge from anions to cations, so they compare only between sites with like neighbours, and to about 0.03 electron. A positive imbalance makes Vzz more positive, but uneven p orbitals, which aren't counted, often outweigh it.", "The gradient at Au1 and Au2 is less sure than the known error says. Those of linear gold(I) were 11 to 38% too small, and those of square-planar gold(III) up to 1.9 mm/s off, most of all where the measured one is near zero.", "At Ag1, Ag2 and Zn, a coarser mesh of k-points may change the gradient by up to a quarter, or by 0.04 × 10²¹ V/m² where it is small.", "Where the asymmetry is near 1, Vzz's sign and axis say little."]}, "run_times": {"this_property": ["r²SCAN single point with electric field gradients (9 atoms, 2,880 k-points): 69 s on 16 vCPUs (Intel Xeon).", "r²SCAN single point with electric field gradients on a coarser k-mesh as a check (9 atoms, 1,296 k-points): 2.1 min on 4 vCPUs (Intel Xeon).", "r²SCAN single point (9 atoms, 640 k-points): 19 s on 16 vCPUs (AMD EPYC).", "Together these used 32 vCPU-minutes."]}}